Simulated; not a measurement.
{"formula": "C13H10N4", "space_group": "Cc", "property": "band gap", "method": {"name": "HSE06, without phonons or spin–orbit coupling, but for the values that name the coupling", "program": "dft", "known_error": ""}, "notes": ["Coordinates of k are in the reciprocal axes of the conventional cell."], "values": {"band_gap_eV": 1.98, "gap_type": "direct", "valence_top_at": "zone-boundary point k = (0.5, 0.5, −0.5)", "conduction_bottom_at": "zone-boundary point k = (0.5, 0.5, −0.5)", "least_direct_gap_eV": 1.98, "band_gap_with_spin_orbit_eV": 1.99}, "structure": {"cell": {"a": 11.306, "b": 12.069, "c": 7.854, "beta": 90.07}, "sites": [["C", "4a", 0, 0.0938, 0], ["C", "4a", 0.0175, 0.3157, 0.0932], ["C", "4a", 0.0513, 0.1213, 0.1542], ["C", "4a", 0.0603, 0.2329, 0.2013], ["C", "4a", 0.1355, 0.3777, 0.4122], ["C", "4a", 0.1797, 0.3603, 0.5945], ["C", "4a", 0.1881, 0.2359, 0.6042], ["C", "4a", 0.2332, 0.168, 0.7325], ["C", "4a", 0.2821, 0.2014, 0.8857], ["C", "4a", 0.29, 0.3125, 0.9412], ["C", "4a", 0.3289, 0.1225, 1.0001], ["C", "4a", 0.457, 0.3242, 0.3913], ["C", "4a", 0.4656, 0.2134, 0.4393], ["H", "4a", 0.0221, 0.4021, 0.1291], ["H", "4a", 0.0554, 0.4277, 0.405], ["H", "4a", 0.0851, 0.058, 0.2386], ["H", "4a", 0.1167, 0.3915, 0.6886], ["H", "4a", 0.2024, 0.413, 0.3278], ["H", "4a", 0.2332, 0.0798, 0.7063], ["H", "4a", 0.2642, 0.4012, 0.6163], ["H", "4a", 0.417, 0.3469, 0.2706], ["H", "4a", 0.4305, 0.1488, 0.3579], ["H", "4a", 0.4924, 0.4927, 0.4657], ["N", "4a", 0.1101, 0.2625, 0.3572], ["N", "4a", 0.1452, 0.187, 0.4665], ["N", "4a", 0.2975, 0.4022, 0.9932], ["N", "4a", 0.3701, 0.0597, 0.0953]], "relaxed_in": "r²SCAN+rVV10", "starting_structure": "a measured one from the Crystallography Open Database"}, "ground_state": {"method": "r²SCAN+rVV10", "program": "dft", "energy_above_hull_meV_per_atom": 296, "band_gap_eV": 1.46, "magnetic_order": "none"}, "notes_on_the_results": {"notes": ["The gap with spin–orbit coupling is HSE06's, plus the 0.01 eV that the coupling adds to the gap in r²SCAN on this structure."]}, "run_times": {"this_property": ["HSE06 single point (54 atoms, 32 k-points): 33 s on 32 vCPUs (Intel Xeon).", "r²SCAN single point (54 atoms, 16 k-points): 19 s on 4 vCPUs (Intel Xeon).", "r²SCAN single point (54 atoms, 80 k-points): 19 s on 16 vCPUs (Intel Xeon).", "r²SCAN single point with band energies, 2 runs (54 atoms, 16 k-points): 26 s (bands at 25 k-points) and 43 s (bands at 52 k-points) on 16 vCPUs (Intel Xeon).", "r²SCAN+SOC single point with band energies (54 atoms, 16 k-points, with a search for the band edges over many further k-points): 90 s on 16 vCPUs (Intel Xeon).", "Together these used 66 vCPU-minutes.", "Of these, the runs added for a study of the band edges with spin–orbit coupling (methods run: r²SCAN, r²SCAN+SOC) used 49 vCPU-minutes.", "A calculation may also rest on runs that weren't added for it."]}}